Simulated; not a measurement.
{"formula": "ErCrO3", "space_group": "Pnma", "property": "band gap and magnetic moments under pressure", "method": {"name": "r²SCAN+U (U = 1 eV on Cr), from cells of slightly less and more volume with the shape and atoms relaxed, at 0 K", "program": "our DFT code", "known_error": "In our tests of r²SCAN on nine mostly stiff crystals without moments, the gap's dE/d ln V was on average 1.0 eV from the measured one and its dE/dP 7 meV per GPa, though a soft crystal's error per GPa can be many times that, and those tests say nothing of a magnet's slopes; none of those tests used our PAW files with 4f in the core."}, "notes": ["With 4f held in the core, the band edges are those of the other electrons, and the real crystal may have a 4f level between them.", "The remaining notes are on the crystal's structure and ground state.", "Er is calculated as trivalent, with its 4f electrons held in the core, so their moment and levels are left out. Its PAW file is pslibrary's, regenerated with an added f projector that was set by agreement with VASP.", "In our tests on oxides, the gap in r²SCAN with a U missed measured ones by 0.5 eV on average, and was about as often too wide as too narrow.", "r²SCAN+U can choose the wrong magnetic order, or give one to a crystal that really has none."], "caution": "Some of these results are doubtful; see the notes after them.", "values": {"gap_slope_with_pressure_meV_per_GPa": 3.1, "gap_slope_with_log_volume_eV": -0.65, "least_direct_gap_slope_with_log_volume_eV": null, "log_moment_slope_with_log_volume": 0.25, "hydrostatic_bulk_modulus_GPa": 213}, "structure": {"cell": {"a": 5.515, "b": 7.496, "c": 5.191}, "sites": [["Er", "4c", 0.0709, 0.25, 0.4799], ["Cr", "4a", 0, 0, 0], ["O", "4c", 0.4602, 0.25, 0.6134], ["O", "8d", 0.1964, 0.5574, 0.6908]], "relaxed_in": "r²SCAN+U (U = 1 eV on Cr)", "starting_structure": "a measured one from the Crystallography Open Database"}, "ground_state": {"method": "r²SCAN+U", "program": "our DFT code", "energy_above_hull_meV_per_atom": 0, "band_gap_eV": 3.01, "magnetic_order_without_4f_moments": "antiferromagnetic"}, "notes_on_the_results": {"notes": ["With 2% less and more volume (steps of 0.02 in ln V), and the shape and atoms relaxed, in the same magnetic order, the pressure changes by +4.45 and −4.08 GPa, which is a bulk modulus of 213 GPa. Each 1% of volume changes a by 0.26%, b by 0.37% and c by 0.37%.", "The r²SCAN+U gap changes by +10 meV when squeezed and by −16 meV when stretched, so dE/d ln V is −0.65 eV and dE/dP is 3.1 meV per GPa. The two sides differ, so that slope is rough.", "The least direct gap changes by +4 meV when squeezed and by −25 meV when stretched. Those make no single slope. The squeezed side alone gives a dE/d ln V of −0.22 eV and the stretched side −1.24, and neither counts as a result.", "The integral of the spin density's size, which is 0.60 μB per atom, changes by −0.51% when squeezed and by +0.51% when stretched, so d ln m/d ln V is 0.25.", "A slope of under 1 eV in the volume is within the method's error, so even its sign is unsure.", "The remaining notes are on the crystal's structure and ground state.", "Learned potentials relaxed some other structures of this formula and put them higher, and DFT didn't calculate them, so one may still be lower."]}, "run_times": {"this_property": ["Our DFT code, r²SCAN+U relaxation in a fixed cell, 8 runs (20 atoms, 200 k-points, spin-polarised): from 29 s (2 steps) to 64 s (4 steps) on 16 vCPUs (AMD EPYC), summing to 6.1 min.", "Our DFT code, r²SCAN+U single point with band energies, 3 runs (20 atoms, 200 k-points, spin-polarised): from 22 s to 34 s (both of those: bands at 54 k-points) on 16 vCPUs (AMD EPYC), summing to 85 s.", "Together these used 2.0 vCPU-hours."]}}